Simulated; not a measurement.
{"formula": "PtAs2", "space_group": "Pa-3", "property": "point defect", "of": {"defect": "Te on As's site"}, "method": {"name": "HSE06 supercell at one k-point, with the atoms held where r²SCAN left them after a search in PBEsol, and corrected for its size", "program": "VASP 6.6.1, with our DFT code for the band gap and the permittivities, and pydefect 0.10.1 for the correction", "known_error": "Twenty donors' levels were 0.13 eV from measured ones on average, but the eight deeper than 0.1 eV were 0.3 off and the worst 1.2."}, "notes": ["Charges from +1 to −1 were calculated, in a supercell of 48 atoms whose images lie 10.4 Å apart. There, at one mean-value k-point, away from Γ, VASP relaxed ten defect structures with PBEsol, and then, with r²SCAN, the best at each charge that the defect held. A relaxation stops, often at its first step in the second functional, once it is predicted to gain under 4 meV more in the first or 8 meV in the second, and that gain is counted. One that runs out of steps may have up to 50 meV left. The size correction (after Kumagai and Oba) uses a static permittivity of 27.", "Only the nearest neighbours are listed, so longer bonds may be left out.", "A shallow level's depth isn't the hybrid's own, since the model takes its mass and permittivity from the study in r²SCAN."], "caution": "Some of these results are doubtful; see the notes after them.", "values": {"host_band_gap_eV": 0.61, "stable_charges": [1, 0], "further_charges_may_be_stable": true, "transition_levels": [{"charges": "+1/0", "above_valence_band_eV": 0.61, "below_conduction_band_eV": 0.0, "kind": "shallow donor"}]}, "structure": {"cell": {"a": 6.009}, "sites": [["Pt", "4a", 0, 0, 0], ["As", "8c", 0.384, 0.384, 0.384]], "relaxed_in": "r²SCAN", "starting_structure": "a measured one from the Crystallography Open Database"}, "ground_state": {"method": "r²SCAN", "program": "our DFT code", "energy_above_hull_meV_per_atom": 0, "magnetic_order": "none"}, "notes_on_the_results": {"notes": ["VASP then ran HSE06 on two of the defect's structures and on the perfect cell, with the atoms held. Those are the states that were stable in r²SCAN or might become so, and the hybrid hasn't tested any other charge. The valence-band top is the perfect cell's highest level, moved by r²SCAN's step from its k-point to the true top, and the gap of 0.6 eV is HSE06's by our DFT code. These values leave out spin–orbit coupling, which widens the ground state's gap by 0.02 eV.", "As the Fermi level rises through the gap, the defect's charge goes from +1 to 0. (+1/0) is shallow: no deeper state of its electron was found, and a hydrogen-like model with a calculated band mass of 0.18 free-electron masses binds it by under 0.01 eV. No negative state was found to be stable in the gap.", "Counting from the valence-band top, the study from r²SCAN's energies, in the same gap, has (+1/0) shallow, under 0.01 eV from the conduction-band bottom by a hydrogen-like model.", "At a charge of +1, it has 1 As at 2.56 Å and 3 Pt at 2.59 Å, where As had 1 As at 2.42 Å and 3 Pt at 2.51 Å.", "In HSE06 some of the charge is in a band at a charge of 0, so that state is left out.", "This method can miss carriers that trap themselves on low-spin Co in its oxides, so it may miss one on Pt here, and a shallow level may in truth be deep. At a charge of −1 the extra electrons spread widely from each of the search's usual starting structures that settled in PBEsol, whose conduction band lies too low. So four distorted starting structures were relaxed again at a k-point where that band lies 0.11 eV higher. None gave a settled structure with those electrons localised in the gap. A DX centre isn't ruled out.", "These further numbers aren't settled. A state at a charge of 0 isn't counted, since some of the charge is in a band. If it is counted, then by HSE06's own states, at +1 and 0, (+1/0) lies 0.32 eV inside the conduction band. The energy of so spread an electron depends on the cell. At its one k-point, the perfect crystal's lowest empty level lies 0.58 eV above the conduction-band bottom, and the electron gains up to 0.15 eV by exchange with itself.", "The remaining notes are on the crystal's structure and ground state.", "In r²SCAN, a gap as narrow as this crystal's is often half the real one, or less."]}, "run_times": {"this_property": ["Our DFT code, r²SCAN single point (12 atoms, 54 k-points): 7 s on 4 vCPUs (AMD EPYC).", "Our DFT code, HSE06 single point with band energies (12 atoms, 5×5×5 k-mesh, bands at 3 k-points): 2.0 min on 16 vCPUs (AMD EPYC).", "Our DFT code, r²SCAN single point with band energies (12 atoms, 5×5×5 k-mesh, bands at 4 k-points): 7 s on 4 vCPUs (AMD EPYC).", "Our DFT code, r²SCAN DFPT Γ-point phonons, permittivity and Born charges with their ground state (12 atoms, 5×5×5 k-mesh, further k-points of its own for the field's response): 61 s on 16 vCPUs (Intel Xeon).", "pydefect, finite-size charge corrections, 10 runs: 2 s each on 4 vCPUs (AMD EPYC), summing to 20 s.", "Its runs, timed or not, include those on the perfect crystal, and the semilocal search for the defect's structures."]}}